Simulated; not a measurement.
{"formula": "Sb3Se4", "space_group": "C2/m", "property": "plasma frequency and Fermi velocity", "method": {"name": "r²SCAN+rVV10", "program": "The DFT code and BoltzTraP2 26.3.1", "known_error": "In our tests on 28 metals, its plasma frequencies missed the measured ones by 13% in the median and were mostly too high, most of all in the magnets Fe and FeSn, at 1.7 and 2.6 times the measured."}, "notes": ["BoltzTraP2 interpolated the bands from 854 irreducible k-points. The sums over the Fermi surface are at 300 K, without spin–orbit coupling. The plasma frequency is Drude's, unscreened. All electrons are taken to have one mean free path λ, which isn't calculated. Correlations that make electrons heavier are left out."], "structure": {"cell": {"a": 7.668, "b": 3.958, "c": 12.992, "beta": 101.18}, "sites": [["Sb", "2a", 0, 0, 0], ["Sb", "4i", 0.4705, 0, 0.2779], ["Se", "4i", 0.1463, 0, 0.3917], ["Se", "4i", 0.2938, 0, 0.8706]], "relaxed_in": "r²SCAN+rVV10", "starting_structure": "a calculated one from the Alexandria database"}, "values": {"plasma_frequency_eV": 2.24, "rms_fermi_velocity_1e5_m_per_s": 5.32, "resistivity_times_mean_free_path_1e-16_ohm_m2": 56.0, "lowest_plasma_frequency_eV": 0.91, "highest_plasma_frequency_eV": 3.19, "resistivity_times_mean_free_path_along_best_axis_1e-16_ohm_m2": 31.3, "resistivity_times_mean_free_path_along_worst_axis_1e-16_ohm_m2": 221}, "ground_state": {"method": "r²SCAN+rVV10", "program": "dft", "energy_above_hull_meV_per_atom": 95, "magnetic_order": "none"}, "notes_on_the_results": {"notes": ["The plasma frequency is 3.19 eV at 6° from a, 2.01 along b and 0.91 at 6° from the normal to the ab plane, with a root mean square of 2.24. On their own k-mesh, these sums have 0.19 states per eV and atom at the Fermi level.", "The resistivity times λ is 31.3 × 10⁻¹⁶ Ω m² at 4° from a, 58.5 along b and 221 at 4° from the normal to the ab plane, with a harmonic mean of 56.0."]}, "run_times": {"this_property": ["r²SCAN+rVV10 single point with band energies, 5 runs (7 atoms, 225 k-points): from 9 s (bands at 112 k-points) to 17 s (bands at 854 k-points) on 16 vCPUs (AMD EPYC), summing to 70 s.", "BoltzTraP2, band interpolation and Boltzmann transport, 3 runs (7 atoms, 3 bands): from 3 s (112 irreducible k-points) to 5 s (854 irreducible k-points) on 4 vCPUs (AMD EPYC), summing to 12 s.", "Together these used 19 vCPU-minutes."]}}